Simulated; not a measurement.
{"formula": "Li5Ba2As3", "space_group": "Cmc2_1", "property": "relaxed structure and formation energy", "method": {"name": "r²SCAN", "program": "dft", "known_error": "On compounds other than oxides and halides in our tests, it missed measured formation enthalpies by 0.06 eV per atom and volumes by 1.6% on average. Its competing phases and elements may have used any of our builds. Put on one zero, their energies agreed within 0.13 meV per atom in nine of ten, but about one magnetic run in fifty ended in another state."}, "notes": ["A learned potential took the relaxation's first steps, and DFT finished it. No distortion of lower symmetry was looked for, except any that an order of spins or orbitals brings, so the crystal may be unstable against one.", "The hull is built from a list of measured and predicted phases of these elements, in the same method. Most of those were relaxed by a learned potential and then loosely by DFT, which in a few left the potential's cell as it was.", "A label such as Li1 counts that element's sites, in the structure's order.", "The formation energy is relative to bcc Li, bcc Ba and black As (not its usual form).", "Our list of phases has no other structure of this formula, so none was compared.", "The gap in r²SCAN is typically 20 to 30% too narrow, by our tests."], "structure": {"cell": {"a": 4.502, "b": 26.829, "c": 7.874}, "sites": [["Li", "4a", 0, 0.0584, 0], ["Li", "4a", 0, 0.1619, 0.1341], ["Li", "4a", 0, 0.271, 0.4478], ["Li", "4a", 0, 0.2886, 0.7764], ["Li", "4a", 0, 0.4289, 0.2867], ["Ba", "4a", 0, 0.1626, 0.7204], ["Ba", "4a", 0, 0.4572, 0.8547], ["As", "4a", 0, 0.0376, 0.6657], ["As", "4a", 0, 0.2572, 0.1019], ["As", "4a", 0, 0.3761, 0.5489]], "relaxed_in": "r²SCAN", "before_relaxation": {"source": "a calculated one from the Alexandria database", "space_group": "Cmc2_1", "cell": {"a": 4.518, "b": 27.004, "c": 7.908}, "sites": [["Li", "4a", 0, 0.0585, 0], ["Li", "4a", 0, 0.1615, 0.1364], ["Li", "4a", 0, 0.2722, 0.4511], ["Li", "4a", 0, 0.2881, 0.7813], ["Li", "4a", 0, 0.4291, 0.2869], ["Ba", "4a", 0, 0.1623, 0.7179], ["Ba", "4a", 0, 0.4568, 0.8543], ["As", "4a", 0, 0.0372, 0.6651], ["As", "4a", 0, 0.2568, 0.1066], ["As", "4a", 0, 0.3757, 0.549]]}}, "values": {"formation_energy_eV_per_atom": -0.987, "energy_above_hull_meV_per_atom": 62, "cohesive_energy_eV_per_atom": 3.04, "band_gap_eV": 1.22, "gap_is_direct": true, "least_direct_gap_eV": 1.22, "density_g_per_cm3": 3.73, "volume_Å3_per_atom": 23.77, "magnetic_order": "none", "dimensions_of_bonding": 3, "is_polar": true, "nearest_neighbours_Å": {"Li–As": 2.5, "Li–Li": 2.63, "Li–Ba": 3.1, "Ba–As": 3.25}, "neighbours": {"Li1": "4 As (1 at 2.69, 2 at 2.88 and 1 at 2.89 Å), 3 Li (2 at 2.83 and 1 at 2.97 Å) and 5 Ba (1 at 3.56, 2 at 3.61 and 2 at 3.71 Å) [LiAs₄ tetrahedron, angles 103 to 119°]", "Li2": "3 As (2 at 2.56 and 1 at 2.57 Å) and 5 Li (2 at 2.84, 1 at 2.97 and 2 at 3.23 Å)", "Li3": "5 Li (1 at 2.63, 2 at 3.07 and 2 at 3.23 Å), 4 As (2 at 2.67, 1 at 2.75 and 1 at 2.93 Å) and 2 Ba at 3.38 Å [LiAs₄ tetrahedron, angles 99 to 115°]", "Li4": "5 Li (1 at 2.63, 2 at 2.84 and 2 at 3.07 Å), 4 As (1 at 2.70, 2 at 2.91 and 1 at 2.95 Å) and 1 Ba at 3.41 Å", "Li5": "3 As (1 at 2.50 and 2 at 2.60 Å), 2 Li at 2.83 Å and 4 Ba (1 at 3.10, 2 at 3.37 and 1 at 3.48 Å)", "Ba1": "5 As (2 at 3.25, 1 at 3.38 and 2 at 3.58 Å) and 8 Li at 3.26 to 3.61 Å [1 more As at 3.93 Å]", "Ba2": "6 Li (1 at 3.10 and 5 at 3.48 to 3.71 Å) and 5 As (1 at 3.25, 2 at 3.33 and 2 at 3.45 Å)", "As1": "4 Li (2 at 2.60, 1 at 2.69 and 1 at 2.89 Å) and 5 Ba (2 at 3.33, 1 at 3.38 and 2 at 3.45 Å)", "As2": "7 Li at 2.57 to 2.91 Å and 2 Ba at 3.25 Å", "As3": "7 Li (3 at 2.50 to 2.56 and 4 at 2.88 to 2.95 Å) and 3 Ba (1 at 3.25 and 2 at 3.58 Å)"}, "lowest_mixture_of_other_formulas": [{"formula": "Li4BaAs2", "space_group": "R-3m", "share_of_atoms": 0.7, "formation_energy_eV_per_atom": -0.99, "structure_is_from": "OQMD"}, {"formula": "LiBaAs", "space_group": "P6_3/mmc", "share_of_atoms": 0.3, "formation_energy_eV_per_atom": -1.184, "structure_is_by_analogy": true}], "energy_above_that_mixture_meV_per_atom": 62}, "notes_on_the_results": {"notes": ["Through its 3 to 4 As, each Li shares faces with 0 to 1 Li and 0 to 1 Ba, edges with 2 to 5 Li and 1 to 4 Ba, and corners with 8 to 13 Li (Li–As–Li 92 to 165°) and 3 to 7 Ba. Through its 5 As, Ba1 shares a face with 1 Li, edges with 7 Li and 2 Ba, and corners with 15 Li and 6 Ba (Ba–As–Ba 93 to 137°). Through its 5 As, Ba2 shares edges with 6 Li and 4 Ba, and corners with 11 Li and 10 Ba (Ba–As–Ba 93 to 142°).", "No moments survive from a start with parallel spins.", "The band gap is direct, at Γ."]}, "run_times": {"relaxation_and_ground_state": ["The learned potential PET-MAD, first guess at the structure, which DFT may not use (20 atoms): 11 s on 4 vCPUs (Intel Xeon).", "r²SCAN single point (20 atoms, 20 k-points, spin-polarised): 48 s on 4 vCPUs (Intel Xeon).", "r²SCAN single point (20 atoms, 135 k-points): 47 s on 16 vCPUs (Intel Xeon).", "r²SCAN relaxation (20 atoms, 20 k-points, 5 steps): 15 s on 16 vCPUs (Intel Xeon).", "r²SCAN single point with band energies (20 atoms, 20 k-points, bands at 45 k-points): 10 s on 16 vCPUs (Intel Xeon).", "r²SCAN single point with band energies (20 atoms, 20 k-points, bands at 4 k-points): 22 s on 4 vCPUs (Intel Xeon).", "Together these used 25 vCPU-minutes."]}}